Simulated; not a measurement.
{"formula": "LuScIn", "space_group": "P6_3/mmc", "property": "orbital make-up of the electronic states", "method": {"name": "r²SCAN, with Löwdin's projections of the states", "program": "our DFT code", "known_error": "In our tests on 61 crystals, our DFT code and VASP agreed within 0.05 eV on a centre and 1 point on a share nine times in ten, but another choice of orbitals often changes a share by 10 to 60% of itself, and typically moves a centre by 0.1 eV, or by 0.3 for an early metal's d and 0.7 for a metal's p."}, "notes": ["Our DFT code projects the states on free atoms' orbitals, made orthogonal by Löwdin's method, and our own script averages over energy, so counts and shares are approximate.", "A shell's centre is the mean energy of the middle 80% of its filled states, over all its element's atoms, and its marks are the means around their 10% and 90% points. Its count includes its share of the bonds, so a formally empty shell has one too.", "Energies are from the Fermi level, and states are counted down to −12 eV, or −17 for Lu 5d, Sc 3d, In 5s and In 5p. A shell may have gaps between its marks, so its centre is a mean and needn't be a level. Weight in a distant band can pull a mark far out, and the centre too.", "Densities of states are of both spins, and are converged to about 5%, except beside narrow peaks and in dips. Those at the Fermi level are averaged over about 0.1 eV, so beside a steep edge they take in its tail.", "The rest of the states lies in shells that aren't named, such as most elements' outer s, or in no orbital, as between the atoms. Most metals' empty p shells aren't projected on, so their neighbours' counts and shares take in part of that weight.", "The d shells of Lu and Sc are wide enough to take in part of the neighbours' states, so their weight in the filled states and at the Fermi level can be too high.", "r²SCAN puts Lu's filled 4f levels too high, so their centre is too shallow.", "These states are calculated without spin–orbit coupling, which would split In 5p and Lu 4f."], "caution": "The crystal's structure or ground state is in some doubt; see the notes after the results.", "structure": {"cell": {"a": 5.107, "c": 6.492}, "sites": [["Lu", "2a", 0, 0, 0], ["Sc", "2c", "1/3", "2/3", 0.25], ["In", "2d", "1/3", "2/3", 0.75]], "relaxed_in": "r²SCAN", "starting_structure": "a calculated one from the Open Quantum Materials Database"}, "values": {"filled_shells": {"Lu 5d": {"electrons_per_atom": 2.1, "centre_eV": -1.72, "lower_mark_eV": -5.3, "upper_mark_eV": -0.2}, "Lu 4f": {"electrons_per_atom": 14.0, "centre_eV": -5.16, "lower_mark_eV": -5.2, "upper_mark_eV": -5.1}, "Sc 3d": {"electrons_per_atom": 1.8, "centre_eV": -1.38, "lower_mark_eV": -4.2, "upper_mark_eV": -0.2}, "In 5s": {"electrons_per_atom": 1.2, "centre_eV": -5.96, "lower_mark_eV": -7.1, "upper_mark_eV": -3.7}, "In 5p": {"electrons_per_atom": 2.7, "centre_eV": -1.98, "lower_mark_eV": -4.1, "upper_mark_eV": -0.8}}, "states_at_the_fermi_level_per_eV_per_atom": 0.91, "mean_states_per_eV_per_atom_in_ranges_from_the_fermi_level": {"−1.5 to 0 eV": 0.77, "−0.3 to 0 eV": 0.72, "0 to 0.3 eV": 0.94, "0 to 1.5 eV": 0.95}, "shares_at_the_fermi_level_percent": {"Sc 3d": 47, "Lu 5d": 40, "In 5p": 7, "the rest": 6}, "states_at_the_fermi_level_per_eV_per_atom_of_its_element": {"Lu 5d": 1.1, "Lu 4f": 0.003, "Sc 3d": 1.27, "In 5s": 0.008, "In 5p": 0.19}}, "ground_state": {"method": "r²SCAN", "program": "our DFT code", "energy_above_hull_meV_per_atom": 0, "magnetic_order": "ferromagnetic", "kind_of_order_is_decided_in_this_method": false}, "notes_on_the_results": {"notes": ["Within 1.5 eV of the Fermi level the density of states, per eV and atom and averaged over about 0.1 eV, is highest (1.74) at the upper end of that range. Within 1.5 eV of the Fermi level it is lowest (0.39) at −0.50 eV.", "The remaining notes are on the crystal's structure and ground state.", "The magnetic order is undecided, since the lowest states are too close to rank with confidence. DFT often gives a metal weak moments that the real one lacks, so this one's may not be real."]}, "run_times": {"this_property": ["Our DFT code, r²SCAN single point with density of states (6 atoms, 384 k-points, 2,250-point k-mesh for the density of states, spin-polarised): 47 s on 16 vCPUs (Intel Xeon)."]}}